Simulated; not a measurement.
{"formula": "Bi3AsS6", "space_group": "Cmc2_1", "property": "second-order optical susceptibility", "method": {"name": "r²SCAN perturbation theory to third order, for the electrons at low frequency with the ions held, on the structure from r²SCAN+rVV10", "program": "The DFT code, with our own scripts for the figures over directions", "known_error": "In our tests on 17 crystals with gaps over 1.5 eV in r²SCAN, a main entry was typically 15% from the one measured with infrared light and at worst 3 times it, in NaNO₂, and small entries were far rougher."}, "notes": ["The response has local fields but no excitons, and keeps r²SCAN's own gap, which is about 1.7 eV on its k-mesh, though a mesh can miss the band edges.", "d is half of χ⁽²⁾, in Voigt's notation with x, y and z along a, b and c. Symmetry, and Kleinman's at low frequency, gives the entries that aren't listed, and all change sign in the inverted crystal.", "A powder's d is Kurtz and Perry's root mean square over orientations, which ignores phase matching. The largest d is a size, without its sign.", "If spin–orbit coupling, which this response leaves out, makes the real gap narrower than r²SCAN's is without it, the electrons' response is probably larger.", "Where a cation has a lone pair, as Pb, Bi and Sn can, r²SCAN can greatly overstate the polar distortion, as it did in PbTiO₃ and Sn₂P₂S₆.", "The tests that give the known error had no compound of Bi.", "The remaining notes are on the crystal's structure and ground state.", "Without spin–orbit coupling, the gap in r²SCAN+rVV10 of a compound of Pb, Bi or Po can be far wider than the real one, as it is in PbTe and Bi₂Te₃.", "With spin–orbit coupling a gap in r²SCAN+rVV10 is usually too narrow, so it needn't be nearer the real one than the gap without."], "values": {"powder_d_pm_per_V": 63.3, "largest_d_with_pump_and_harmonic_polarised_alike_pm_per_V": 139, "light_polarised_for_that_d": "along c", "d_pm_per_V": {"d33": -139, "d31": 51.8, "d32": -15.2}, "refractive_indices_for_light_polarised": {"along a": 3.319, "along b": 3.315, "along c": 3.514}, "miller_ratio_pm_per_V": 0.055}, "structure": {"cell": {"a": 10.864, "b": 13.618, "c": 6.904}, "sites": [["Bi", "4a", 0, 0.1069, 0], ["Bi", "8b", 0.192, 0.3888, 0.025], ["As", "4a", 0, 0.3324, 0.5966], ["S", "4a", 0, 0.2688, 0.2079], ["S", "4a", 0, 0.4721, 0.8176], ["S", "8b", 0.1556, 0.2451, 0.7356], ["S", "8b", 0.169, 0.0266, 0.2393]], "relaxed_in": "r²SCAN+rVV10", "starting_structure": "a calculated one from the Alexandria database"}, "ground_state": {"method": "r²SCAN+rVV10", "program": "dft", "energy_above_hull_meV_per_atom": 89, "magnetic_order": "none"}, "notes_on_the_results": {"notes": ["Miller's ratio is the powder's d over the cube of the mean linear susceptibility. The run bounds its own numerical error at 0.08 pm/V in an entry of d."]}, "run_times": {"this_property": ["r²SCAN DFPT Raman tensors and χ⁽²⁾ with their ground state (20 atoms, 36 k-points, 96-point k-mesh for the density and further k-points of its own for the field's response): 14 min on 16 vCPUs (Intel Xeon)."]}}